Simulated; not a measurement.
{"material": "amorphous Ga₀.₈Nd₀.₂O₁.₅ on monolayer WSe₂", "family": "amorphous insulators on monolayer channels", "design": {"channel": "WSe2", "host": "Ga", "guest": "Nd", "share": 0.2, "nitrogen": 0}, "what": "one periodic stack of amorphous Ga₀.₈Nd₀.₂O₁.₅ and monolayer WSe₂, with two interfaces", "formula": "Ga43Nd11W12H8O85Se24", "method": "A stack is periodic, with one perfect trigonal prismatic sheet of 12 formula units between the two faces of a film of the insulator. The film was melted and quenched alone by the learned potential PET-MAD, with every mass set to 25 u, and four hydrogens on each face, which extra anions balance (two H₂O in an oxide). Restraints kept it within 21 Å, the anions apart, and each hydrogen on an anion near its face. That potential, with D3's dispersion, laid the sheet on the film and set the stack's height. Then r²SCAN+rVV10 relaxed its atoms for up to about eight steps at Γ, and r²SCAN at one other k-point lined up the sheet and the film's middle by the potentials at their atoms. The insulator's edges are medians over 6 cells of the glass alone, which PET-MAD quenched and r²SCAN relaxed. They are from PBE0 with 1/ε∞ of exact exchange, in one snapshot of PET-MAD's zero-point and 300 K vibrations. The sheet is cut from the 2H crystal, as r²SCAN+rVV10 relaxes that. Its edges are the free sheet's in HSE06, each moved as spin–orbit coupling moves r²SCAN's. The code is our DFT code, but for the crystal, the spin–orbit shifts and the glass's ε∞, which are VASP's.", "check_against_measurements": {"summary": "This method failed its check, against 20 barriers for holes by photoemission on MoS₂ and WS₂ of one or more layers. A change of insulator was 1.31 eV off (root mean square), where 0.5 was allowed and predicting no change gives 1.28. The values were 1.0 eV off, and the worst, one each of TiO₂ and ZnO, 2.5 eV. Three changes of channel on silica were 0.95 eV off, against 0.57. Six conduction edges by internal photoemission were from 0.4 eV too low to 1.4 eV too high. These figures are from before hydrogen was tethered to the anions in the melt. The channel's gap, which the barrier for electrons subtracts, is unchecked, as are the density, the permittivity and the bonds.", "properties": {}}, "known_limit": "Where our DFT code holds a lanthanide's 4f shell in the core, it uses pslibrary's PAW files with an added f projector. That projector was set by agreement with VASP, so a repeat in VASP isn't wholly independent.", "caveats": ["The barriers rest on the dipoles of the film's faces, which the potential and the assumed amount of hydrogen set, and the standard errors leave that out. The potential feels no long-range field, and nothing keeps a film unpolarised. So a stack's barriers are for the film's middle, between faces whose own can differ by 2 eV. An insulator that is grown on a sheet may meet it quite differently, and its screening of the sheet's gap isn't included.", "A stack has a gap if r²SCAN gives it over 0.3 eV at its one k-point. The others are averaged in, and the mean is unsound if they are the majority.", "The learned potential treated Nd as La. DFT has Nd with its 4f shell in the core, so the edges leave out any 4f levels.", "By our own rule, a cell is partly crystallised if its cations' strongest Bragg peak is over half a perfect crystal's. Glassy ones have 0.15 to 0.4 of it, and some lie between.", "The hybrid's gaps of these glasses can miss those of real films by about 2 eV either way. Silica's is 9.9 eV against a measured 8.9 (Afanas'ev and Stesmans, 2000).", "The quick quench leaves defects in some films, such as molecules of water, or silicon with under four anions."], "this_stack": {"electron_barrier_ev": 0.077, "hole_barrier_ev": 3.181, "r2scan_gap_at_one_k_point_ev": 2.149}, "mean_of_all_stacks": {"electron_barrier_ev": 0.267, "hole_barrier_ev": 2.991, "percent_with_a_gap": 100.0}, "partly_crystallised": false, "strongest_bragg_peak_of_the_cations": 0.225, "closest_pair_across_without_hydrogen": {"atoms": "Se–O", "angstrom": 3.1}, "hydrogens_on_no_anion": 0, "oxygens_with_two_or_more_hydrogens": 0, "quench_ps": 15.0, "structure_from_learned_potential": {"lattice_angstrom": [[11.424, 0.0, 0.0], [-5.712, 9.894, 0.0], [0.0, 0.0, 27.321]], "sites_fractional": [["W", 0.1641, 0.6818, 0.0465], ["Se", 0.83, 0.3508, 0.9873], ["Se", 0.8294, 0.3474, 0.1076], ["W", 0.3305, 0.0146, 0.0458], ["Se", 0.9962, 0.6806, 0.986], ["Se", 0.9981, 0.6827, 0.1077], ["W", 0.1646, 0.1818, 0.0465], ["Se", 0.8302, 0.8472, 0.9859], ["Se", 0.8313, 0.8493, 0.1075], ["W", 0.3308, 0.5153, 0.0467], ["Se", 0.998, 0.1818, 0.986], ["Se", 0.9971, 0.1809, 0.1072], ["W", 0.4969, 0.8481, 0.046], ["Se", 0.1637, 0.5144, 0.9858], ["Se", 0.1639, 0.5153, 0.1076], ["W", 0.4972, 0.3491, 0.047], ["Se", 0.1636, 0.0148, 0.9853], ["Se", 0.1651, 0.0153, 0.1071], ["W", 0.6633, 0.6822, 0.0472], ["Se", 0.3317, 0.3491, 0.986], ["Se", 0.3302, 0.3482, 0.1077], ["W", 0.8304, 0.0147, 0.0463], ["Se", 0.4974, 0.681, 0.9856], ["Se", 0.4965, 0.6827, 0.1077], ["W", 0.6631, 0.1811, 0.0462], ["Se", 0.33, 0.8472, 0.9851], ["Se", 0.3312, 0.8491, 0.107], ["W", 0.8296, 0.5163, 0.0475], ["Se", 0.4975, 0.1831, 0.9853], ["Se", 0.4968, 0.1809, 0.1064], ["W", 0.9976, 0.8484, 0.0466], ["Se", 0.6631, 0.5163, 0.987], ["Se", 0.6629, 0.5155, 0.1085], ["W", 0.9974, 0.3483, 0.047], ["Se", 0.6644, 0.0152, 0.9847], ["Se", 0.6632, 0.0145, 0.1069], ["Ga", 0.5487, 0.2142, 0.5261], ["O", 0.1849, 0.2051, 0.6814], ["O", 0.4147, 0.5437, 0.2296], ["O", 0.1919, 0.3183, 0.8825], ["O", 0.4095, 0.9759, 0.6671], ["O", 0.5865, 0.8874, 0.3053], ["O", 0.258, 0.2227, 0.3783], ["Ga", 0.4481, 0.3703, 0.4842], ["O", 0.6065, 0.7442, 0.6718], ["O", 0.2537, 0.6843, 0.6392], ["Ga", 0.2454, 0.575, 0.5856], ["O", 0.142, 0.5682, 0.7391], ["Ga", 0.8436, 0.8539, 0.3932], ["O", 0.9738, 0.4626, 0.6357], ["Nd", 0.3878, 0.6145, 0.4642], ["Nd", 0.7488, 0.8748, 0.6061], ["O", 0.7819, 0.0011, 0.6877], ["O", 0.0285, 0.6983, 0.6938], ["O", 0.1352, 0.9042, 0.519], ["O", 0.4699, 0.3552, 0.2883], ["O", 0.1231, 0.1318, 0.4731], ["O", 0.1884, 0.398, 0.6006], ["Ga", 0.0405, 0.8576, 0.6776], ["O", 0.4076, 0.6642, 0.555], ["Ga", 0.4387, 0.8641, 0.7893], ["O", 0.5028, 0.1656, 0.5892], ["O", 0.8328, 0.3445, 0.532], ["Ga", 0.8522, 0.1661, 0.655], ["O", 0.7094, 0.673, 0.5568], ["O", 0.5931, 0.3964, 0.5249], ["O", 0.4607, 0.1967, 0.7211], ["Ga", 0.5708, 0.0214, 0.3313], ["O", 0.9054, 0.1276, 0.7938], ["O", 0.4255, 0.7438, 0.7419], ["Ga", 0.4717, 0.179, 0.277], ["Ga", 0.5571, 0.7104, 0.8325], ["O", 0.941, 0.6367, 0.5208], ["O", 0.9923, 0.5293, 0.828], ["O", 0.1042, 0.3623, 0.4009], ["O", 0.7779, 0.3505, 0.4018], ["Nd", 0.9623, 0.3542, 0.7732], ["O", 0.6597, 0.6929, 0.8783], ["O", 0.2054, 0.3564, 0.2952], ["O", 0.813, 0.4195, 0.7281], ["O", 0.3295, 0.4996, 0.6902], ["O", 0.6013, 0.9985, 0.7615], ["Ga", 0.1519, 0.7465, 0.5164], ["O", 0.8748, 0.1279, 0.5921], ["Ga", 0.4746, 0.8481, 0.5458], ["O", 0.7749, 0.4878, 0.6098], ["Ga", 0.3363, 0.0924, 0.3712], ["Ga", 0.1732, 0.3507, 0.6659], ["Ga", 0.7437, 0.6922, 0.7507], ["O", 0.0416, 0.3012, 0.5085], ["O", 0.3035, 0.9022, 0.7832], ["O", 0.0765, 0.7745, 0.3099], ["Ga", 0.2889, 0.8545, 0.6208], ["O", 0.9222, 0.9217, 0.5413], ["Ga", 0.6206, 0.202, 0.4218], ["Nd", 0.0417, 0.7179, 0.7836], ["Ga", 0.6627, 0.9663, 0.4442], ["Nd", 0.6021, 0.4858, 0.365], ["Ga", 0.2887, 0.378, 0.8265], ["Ga", 0.9219, 0.6414, 0.3383], ["O", 0.3209, 0.858, 0.5544], ["O", 0.1936, 0.6775, 0.4621], ["O", 0.8101, 0.0581, 0.4872], ["Ga", 0.0794, 0.9732, 0.5784], ["O", 0.6761, 0.8368, 0.4032], ["Ga", 0.2787, 0.2578, 0.3118], ["Ga", 0.9373, 0.0023, 0.478], ["O", 0.7341, 0.2708, 0.8204], ["O", 0.2297, 0.9668, 0.4168], ["O", 0.4027, 0.5599, 0.8102], ["Ga", 0.8018, 0.4053, 0.6635], ["Ga", 0.0996, 0.5951, 0.677], ["O", 0.392, 0.1867, 0.4897], ["O", 0.7793, 0.4868, 0.3131], ["Nd", 0.3519, 0.198, 0.6435], ["Ga", 0.6356, 0.501, 0.5805], ["O", 0.5108, 0.8419, 0.8468], ["Ga", 0.8468, 0.4097, 0.8656], ["O", 0.9483, 0.0383, 0.4031], ["O", 0.9644, 0.782, 0.8614], ["O", 0.6126, 0.1403, 0.484], ["O", 0.1943, 0.1569, 0.5746], ["O", 0.4925, 0.5941, 0.3291], ["Ga", 0.5648, 0.08, 0.6288], ["O", 0.1837, 0.3689, 0.7741], ["Ga", 0.7814, 0.6407, 0.8652], ["O", 0.8127, 0.7123, 0.3563], ["Ga", 0.5099, 0.5598, 0.6754], ["Nd", 0.0055, 0.0682, 0.7341], ["O", 0.6774, 0.7975, 0.7777], ["Nd", 0.9819, 0.4577, 0.4523], ["O", 0.9989, 0.2788, 0.6922], ["Ga", 0.3444, 0.5477, 0.2885], ["O", 0.9132, 0.8238, 0.7329], ["O", 0.5011, 0.2401, 0.3905], ["Ga", 0.1082, 0.2038, 0.4108], ["O", 0.4983, 0.445, 0.6253], ["O", 0.6408, 0.0629, 0.3952], ["Nd", 0.2327, 0.766, 0.3745], ["Ga", 0.2258, 0.0422, 0.4749], ["O", 0.7209, 0.2155, 0.6548], ["O", 0.7852, 0.603, 0.7985], ["Ga", 0.3023, 0.5582, 0.7516], ["O", 0.9254, 0.313, 0.3134], ["Ga", 0.9228, 0.4997, 0.5702], ["O", 0.1092, 0.5841, 0.5524], ["O", 0.5864, 0.9545, 0.5947], ["O", 0.1732, 0.9842, 0.7203], ["O", 0.4055, 0.7292, 0.3942], ["O", 0.875, 0.8207, 0.4573], ["Nd", 0.7249, 0.0628, 0.8379], ["Ga", 0.7922, 0.3397, 0.3321], ["Ga", 0.0943, 0.4058, 0.3341], ["Ga", 0.1714, 0.2865, 0.543], ["O", 0.9623, 0.9264, 0.6365], ["O", 0.2183, 0.5825, 0.3159], ["O", 0.322, 0.4054, 0.5093], ["Ga", 0.8586, 0.7385, 0.5166], ["O", 0.7557, 0.483, 0.8923], ["O", 0.5358, 0.8465, 0.4857], ["O", 0.3979, 0.2996, 0.8245], ["Nd", 0.6147, 0.3593, 0.7754], ["O", 0.6084, 0.5341, 0.7233], ["Ga", 0.545, 0.7651, 0.3531], ["Ga", 0.6202, 0.866, 0.7235], ["O", 0.3958, 0.9809, 0.3401], ["O", 0.004, 0.5908, 0.3848], ["Ga", 0.8695, 0.2045, 0.5337], ["O", 0.5151, 0.5032, 0.4386], ["O", 0.629, 0.1944, 0.3048], ["O", 0.4668, 0.1397, 0.2139], ["O", 0.1702, 0.9155, 0.6222], ["O", 0.8995, 0.283, 0.8857], ["Ga", 0.3463, 0.0171, 0.7303], ["O", 0.2949, 0.1091, 0.3018], ["H", 0.4821, 0.4166, 0.2612], ["H", 0.5509, 0.1456, 0.2045], ["H", 0.3455, 0.5016, 0.205], ["H", 0.0731, 0.8397, 0.2886], ["H", 0.3721, 0.2399, 0.8522], ["H", 0.0061, 0.825, 0.8919], ["H", 0.9544, 0.3046, 0.9148], ["H", 0.1005, 0.2964, 0.8753]]}, "structure_after_r2scan": {"lattice_angstrom": [[11.424, 0.0, 0.0], [-5.712, 9.894, 0.0], [0.0, 0.0, 27.321]], "sites_fractional": [["W", 0.2215, 0.7714, 0.0432], ["Se", 0.8891, 0.4392, 0.9825], ["Se", 0.8869, 0.4378, 0.1043], ["W", 0.3876, 0.1047, 0.0431], ["Se", 0.0546, 0.7719, 0.9823], ["Se", 0.0545, 0.7719, 0.1041], ["W", 0.222, 0.2715, 0.043], ["Se", 0.8873, 0.9383, 0.982], ["Se", 0.8878, 0.9381, 0.1045], ["W", 0.3881, 0.6046, 0.043], ["Se", 0.0542, 0.2712, 0.9831], ["Se", 0.055, 0.2712, 0.1044], ["W", 0.5528, 0.9365, 0.0435], ["Se", 0.221, 0.6044, 0.982], ["Se", 0.2219, 0.6051, 0.1045], ["W", 0.5551, 0.4387, 0.0425], ["Se", 0.2214, 0.1051, 0.9817], ["Se", 0.2217, 0.1052, 0.1044], ["W", 0.7208, 0.7718, 0.0433], ["Se", 0.388, 0.4382, 0.9814], ["Se", 0.3885, 0.4379, 0.1039], ["W", 0.8869, 0.1041, 0.0435], ["Se", 0.5543, 0.7713, 0.9819], ["Se", 0.5538, 0.7706, 0.1047], ["W", 0.7208, 0.2713, 0.0427], ["Se", 0.3876, 0.9377, 0.982], ["Se", 0.387, 0.9382, 0.1046], ["W", 0.8873, 0.6049, 0.0432], ["Se", 0.5539, 0.271, 0.9815], ["Se", 0.5549, 0.2723, 0.1036], ["W", 0.0547, 0.9392, 0.0431], ["Se", 0.722, 0.6067, 0.9822], ["Se", 0.7207, 0.6046, 0.1043], ["W", 0.0547, 0.4385, 0.0436], ["Se", 0.7187, 0.1019, 0.9824], ["Se", 0.7199, 0.1046, 0.1043], ["Ga", 0.5289, 0.1931, 0.5268], ["O", 0.1759, 0.1872, 0.6833], ["O", 0.4056, 0.5298, 0.2333], ["O", 0.1947, 0.2901, 0.8817], ["O", 0.3794, 0.9578, 0.6638], ["O", 0.5703, 0.8631, 0.3073], ["O", 0.245, 0.1996, 0.3807], ["Ga", 0.4326, 0.3509, 0.4837], ["O", 0.5962, 0.7227, 0.6704], ["O", 0.2327, 0.658, 0.64], ["Ga", 0.226, 0.548, 0.5867], ["O", 0.1226, 0.545, 0.7399], ["Ga", 0.8308, 0.8305, 0.3963], ["O", 0.9562, 0.4367, 0.6351], ["Nd", 0.376, 0.5955, 0.4672], ["Nd", 0.7407, 0.861, 0.6079], ["O", 0.7653, 0.9795, 0.6867], ["O", 0.9942, 0.6598, 0.6965], ["O", 0.1204, 0.8818, 0.5194], ["O", 0.4635, 0.3439, 0.2912], ["O", 0.11, 0.1105, 0.4759], ["O", 0.1727, 0.3719, 0.6015], ["Ga", 0.0122, 0.8214, 0.6781], ["O", 0.3871, 0.6384, 0.5556], ["Ga", 0.4222, 0.8444, 0.7874], ["O", 0.4827, 0.1443, 0.5897], ["O", 0.8221, 0.3253, 0.5303], ["Ga", 0.8334, 0.1468, 0.6554], ["O", 0.6996, 0.6582, 0.5614], ["O", 0.5772, 0.3773, 0.5253], ["O", 0.4395, 0.1729, 0.7215], ["Ga", 0.5532, 0.9963, 0.3334], ["O", 0.8929, 0.104, 0.7901], ["O", 0.409, 0.7247, 0.7393], ["Ga", 0.4723, 0.1754, 0.2772], ["Ga", 0.5418, 0.6934, 0.8323], ["O", 0.926, 0.6151, 0.5219], ["O", 0.9721, 0.4983, 0.8273], ["O", 0.0908, 0.3414, 0.4047], ["O", 0.7736, 0.3222, 0.4067], ["Nd", 0.95, 0.3289, 0.7733], ["O", 0.6433, 0.6693, 0.8764], ["O", 0.1963, 0.3387, 0.2997], ["O", 0.8004, 0.3884, 0.7279], ["O", 0.3145, 0.4801, 0.6905], ["O", 0.5835, 0.9783, 0.7584], ["Ga", 0.137, 0.7242, 0.5173], ["O", 0.8565, 0.1056, 0.593], ["Ga", 0.4585, 0.8231, 0.5483], ["O", 0.7582, 0.4642, 0.6098], ["Ga", 0.3288, 0.0711, 0.3728], ["Ga", 0.1579, 0.3281, 0.6672], ["Ga", 0.725, 0.6669, 0.7508], ["O", 0.0276, 0.2763, 0.5102], ["O", 0.2798, 0.8726, 0.7805], ["O", 0.0648, 0.7513, 0.3167], ["Ga", 0.2625, 0.8258, 0.6204], ["O", 0.9098, 0.9033, 0.5446], ["Ga", 0.6096, 0.1803, 0.4245], ["Nd", 0.0187, 0.6841, 0.7836], ["Ga", 0.6468, 0.9419, 0.4463], ["Nd", 0.5876, 0.4669, 0.3664], ["Ga", 0.2826, 0.3637, 0.8251], ["Ga", 0.9091, 0.6146, 0.3437], ["O", 0.3068, 0.8375, 0.555], ["O", 0.1834, 0.6539, 0.4639], ["O", 0.7954, 0.0356, 0.4886], ["Ga", 0.0654, 0.9511, 0.5817], ["O", 0.6651, 0.8168, 0.4049], ["Ga", 0.2697, 0.239, 0.3147], ["Ga", 0.924, 0.9822, 0.4803], ["O", 0.715, 0.2445, 0.8175], ["O", 0.2173, 0.9444, 0.4179], ["O", 0.3808, 0.5487, 0.8118], ["Ga", 0.7858, 0.3822, 0.6633], ["Ga", 0.0783, 0.5694, 0.6778], ["O", 0.3765, 0.1673, 0.4893], ["O", 0.7635, 0.4601, 0.3195], ["Nd", 0.3479, 0.1915, 0.6452], ["Ga", 0.6212, 0.4821, 0.5809], ["O", 0.5013, 0.8299, 0.8447], ["Ga", 0.8254, 0.3808, 0.8646], ["O", 0.9379, 0.016, 0.405], ["O", 0.9438, 0.7504, 0.8582], ["O", 0.5929, 0.1147, 0.4866], ["O", 0.186, 0.1336, 0.5775], ["O", 0.4817, 0.5737, 0.3319], ["Ga", 0.5428, 0.0545, 0.6282], ["O", 0.1711, 0.3502, 0.7743], ["Ga", 0.76, 0.6103, 0.864], ["O", 0.7975, 0.6826, 0.3626], ["Ga", 0.4939, 0.5393, 0.6755], ["Nd", 0.9851, 0.0408, 0.728], ["O", 0.6575, 0.7725, 0.7761], ["Nd", 0.9744, 0.4325, 0.4555], ["O", 0.9823, 0.2539, 0.6928], ["Ga", 0.3326, 0.5293, 0.2919], ["O", 0.8946, 0.8003, 0.7342], ["O", 0.4948, 0.2239, 0.3915], ["Ga", 0.096, 0.1826, 0.4133], ["O", 0.4828, 0.4224, 0.6257], ["O", 0.6253, 0.0389, 0.3973], ["Nd", 0.2199, 0.7421, 0.3796], ["Ga", 0.2111, 0.0191, 0.4758], ["O", 0.699, 0.1914, 0.654], ["O", 0.7663, 0.5732, 0.7967], ["Ga", 0.2851, 0.5398, 0.7516], ["O", 0.9166, 0.2959, 0.3152], ["Ga", 0.9073, 0.4779, 0.5701], ["O", 0.0931, 0.5591, 0.5521], ["O", 0.5701, 0.9281, 0.5976], ["O", 0.1517, 0.9574, 0.7155], ["O", 0.3948, 0.7103, 0.3976], ["O", 0.8619, 0.8008, 0.4606], ["Nd", 0.7108, 0.0437, 0.8332], ["Ga", 0.7801, 0.314, 0.3368], ["Ga", 0.0836, 0.3894, 0.338], ["Ga", 0.1589, 0.261, 0.5441], ["O", 0.9508, 0.9178, 0.6409], ["O", 0.2092, 0.566, 0.3207], ["O", 0.3063, 0.3842, 0.5098], ["Ga", 0.8475, 0.7206, 0.5199], ["O", 0.73, 0.451, 0.8905], ["O", 0.5258, 0.8208, 0.4891], ["O", 0.4168, 0.3136, 0.824], ["Nd", 0.6038, 0.3354, 0.7723], ["O", 0.5913, 0.5082, 0.7225], ["Ga", 0.5319, 0.7436, 0.356], ["Ga", 0.6031, 0.8435, 0.7219], ["O", 0.3792, 0.951, 0.3453], ["O", 0.996, 0.5637, 0.3876], ["Ga", 0.8542, 0.1825, 0.5344], ["O", 0.4993, 0.4863, 0.4391], ["O", 0.6169, 0.1711, 0.3073], ["O", 0.4691, 0.1518, 0.2127], ["O", 0.1111, 0.8381, 0.6177], ["O", 0.8736, 0.251, 0.8834], ["Ga", 0.3218, 0.992, 0.729], ["O", 0.2966, 0.0968, 0.3036], ["H", 0.4753, 0.4066, 0.2646], ["H", 0.5506, 0.1551, 0.2015], ["H", 0.3417, 0.4956, 0.2067], ["H", 0.0659, 0.8096, 0.2913], ["H", 0.4156, 0.2819, 0.8569], ["H", 0.9922, 0.7878, 0.8882], ["H", 0.9437, 0.2767, 0.9077], ["H", 0.0999, 0.2333, 0.8744]]}, "definitions": "The barrier for holes is the channel's valence edge less the insulator's, and that for electrons is the insulator's conduction edge less the channel's. By our own rule, the glass's valence edge passes over one filled level for every 20 anions, which in oxides usually puts it 0.2 to 0.7 eV under the highest, and with nitrogen can put it further. Its conduction edge passes over up to as many empty levels that are spread over fewer than ten atoms.", "run_times": ["r²SCAN and HSE06 on the channel in our DFT code, 2 runs (3 to 12 atoms): 24 to 45 s each on 16 vCPUs (AMD EPYC, Intel Xeon).", "melt, quench and vibrations of the glass with PET-MAD, 6 runs (115 atoms): 2,088 to 3,039 s each on 4 vCPUs (AMD EPYC).", "r²SCAN relaxation of the glass in our DFT code, 6 runs (115 atoms): 258 to 354 s each on 16 vCPUs (AMD EPYC, Intel Xeon).", "levels of the glass in our DFT code, once with HSE06 and twice with dielectric-dependent PBE0, 6 runs (115 atoms): 352 to 759 s each on 16 vCPUs (AMD EPYC, Intel Xeon).", "melt and quench of the film with PET-MAD, 16 runs (147 atoms): 2,520 to 6,154 s each on 4 vCPUs (AMD EPYC).", "relaxation of the sheet on the film with PET-MAD and D3, 16 runs (183 atoms): 361 to 1,221 s each on 4 vCPUs (AMD EPYC, Intel Xeon).", "r²SCAN+rVV10 relaxation of the stack in our DFT code, 16 runs (183 atoms): 110 to 322 s each on 16 vCPUs (AMD EPYC, Intel Xeon)."]}